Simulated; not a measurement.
{"formula": "BaAg2Te2", "space_group": "Pnma", "property": "band gap", "method": {"name": "HSE06, without phonons or spin–orbit coupling, but for the values that name the coupling", "program": "our DFT code", "known_error": "In our tests on 80 compounds of Cu or Ag, HSE06 missed the measured gap by 0.35 eV on average, and was usually too narrow."}, "notes": ["The change that spin–orbit coupling makes to the gap is from HSE06 made self-consistent with it.", "HSE06's band edges weren't searched for again with the coupling, so its gap with that may really be narrower."], "caution": "The crystal's structure or ground state is in some doubt; see the notes after the results.", "values": {"band_gap_eV": 1.47, "gap_type": "direct", "valence_top_at": "Γ", "conduction_bottom_at": "Γ", "least_direct_gap_eV": 1.47, "band_gap_with_spin_orbit_eV": 1.31, "least_direct_gap_with_spin_orbit_eV": 1.31}, "structure": {"cell": {"a": 10.908, "b": 4.602, "c": 11.824}, "sites": [["Ag", "4c", 0.0566, 0.25, 0.0816], ["Ag", "4c", 0.0574, 0.25, 0.5475], ["Ba", "4c", 0.2543, 0.25, 0.8066], ["Te", "4c", 0.3149, 0.25, 0.5196], ["Te", "4c", 0.4794, 0.25, 0.1886]], "relaxed_in": "r²SCAN+rVV10", "starting_structure": "a calculated one from the Materials Project"}, "ground_state": {"method": "r²SCAN+rVV10", "program": "our DFT code", "energy_above_hull_meV_per_atom": 0, "band_gap_eV": 1.1, "band_gap_with_spin_orbit_eV": 0.98, "magnetic_order": "none"}, "notes_on_the_results": {"notes": ["The remaining notes are on the crystal's structure and ground state.", "An estimate puts this formula's other structure higher. It rests on a stored DFT result in VASP's r²SCAN+rVV10, shifted by a fit to the scale of our DFT code's r²SCAN+rVV10. Only the shift depends on a structure that a learned potential relaxed.", "The ground state's band edges weren't searched for again with spin–orbit coupling, so its gap with that may be too wide."]}, "run_times": {"this_property": ["Our DFT code, HSE06 single point (20 atoms, 32 k-points): 24 s on 32 vCPUs (AMD EPYC).", "Our DFT code, HSE06 single point (20 atoms, 6 k-points): 12 s on 16 vCPUs (AMD EPYC).", "Our DFT code, HSE06+SOC single point (20 atoms, 6 k-points): 94 s on 32 vCPUs (Intel Xeon).", "Together these used 66 vCPU-minutes."]}}